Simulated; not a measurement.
{"formula": "RaLaCl4", "space_group": "C2/c", "property": "optical response and colour of a metal", "method": {"name": "r²SCAN+rVV10", "program": "dft", "known_error": "In our tests on 21 metals, its reflectance near 633 nm missed the measured one by 4 percentage points in the median, but by 19 to 28 in copper, TiN and AuAl₂, and in an earlier test by 38 in VN."}, "notes": ["The spectrum is that of independent particles, without local fields or spin–orbit coupling. The free electrons' damping isn't calculated, but taken as 0.1 eV. The transitions between bands are smeared by 0.1 eV, and their lifetimes, which would smooth peaks and dips, are left out.", "A reflectance is a flat surface's at normal incidence, and the colour is that of its mirror reflection in daylight. They and ε are means over polarisations. The film is free-standing and has that mean ε, and the sunlight is AM1.5G. The sphere is far smaller than the wavelength, and a value for a range is a mean over photon energy. The dip is the lowest clear local minimum from 390 to 750 nm, and its place is only rough.", "The lowest plasmon is taken as the first energy at which ε₁ rises through zero with an ε₂ under 2, or under 5 if that zero is sharp. The strongest peak of energy loss can lie far higher.", "The remaining notes are on the crystal's structure and ground state.", "Nearly all the compounds of Ra from which the hull is built are copies of like elements' compounds, so a missing competing phase is likelier than usual."], "caution": "The crystal's structure or ground state is in some doubt; see the notes after the results.", "values": {"unscreened_plasma_energy_of_free_electrons_eV": 1.75, "least_unscreened_plasma_energy_over_polarisations_eV": 0.06, "polarisation_of_plasmon_and_onset": "in the direction in which the crystal conducts best", "lowest_plasmon_eV": 1.23, "interband_onset_eV": 1.56, "width_of_clear_window_above_plasmon_eV": 0.33, "reflectance_percent": {"450 nm": 11, "550 nm": 17, "633 nm": 20, "650 nm": 20}, "permittivity_at_633_nm": {"ε1": 2.3, "ε2": 2.9}, "dip_in_reflectance": {"wavelength_nm": 450, "reflectance_percent": 11}, "interband_ε2": {"0.5 eV": 0.41, "0.75 eV": 0.37, "1 eV": 0.32, "1.25 eV": 0.33, "1.5 eV": 0.5, "2 eV": 2.6, "3 eV": 0.62, "5 eV": 0.16}, "colour_CIELAB": {"L*": 48, "a*": 4, "b*": 12, "C*": 13}, "sunlight_absorbed_by_an_opaque_piece_percent": 81, "daylight_through_a_10_nm_film_percent": 83, "width_of_hyperbolic_range_eV": 0.87, "absorption_of_a_small_sphere_in_water_um2_per_um3": {"400 to 700 nm": 12, "700 to 1350 nm": 6.9}, "mean_interband_ε2_from_800_to_2500_nm": 0.38}, "structure": {"cell": {"a": 9.418, "b": 13.52, "c": 6.826, "beta": 122.11}, "sites": [["Ra", "4e", 0, 0.1376, 0.25], ["La", "4e", 0, 0.5034, 0.25], ["Cl", "8f", 0.111, 0.3296, 0.576], ["Cl", "8f", 0.2083, 0.0611, 0.7806]], "relaxed_in": "r²SCAN+rVV10", "starting_structure": "a guess, made by putting other elements into another crystal's structure, with its cell estimated from like compounds, by learned potentials and a fit to DFT's volumes"}, "ground_state": {"method": "r²SCAN+rVV10", "program": "dft", "energy_above_hull_meV_per_atom": 29, "magnetic_order": "none"}, "notes_on_the_results": {"notes": ["The free electrons' plasma energy is 1.75 eV (3.0 along c, 0.1 perpendicular to the bc plane and 0.1 along b). The plasmon is given for light polarised in the direction in which the crystal conducts best. With the transitions between bands, the lowest plasmon lies at 1.23 eV, where that polarisation's ε₁ rises through zero and ε₂, with the free electrons' part, is 0.68.", "Up to 8 eV, the mean ε₂ of the transitions between bands has a local peak of 3.4 at 1.9 eV. For light polarised in the direction in which the crystal conducts best, the ε₂ of the transitions between bands first reaches 1 at 1.56 eV. It stays under 1 from the plasmon up to 1.56 eV, which is a clear window of 0.33 eV.", "At 633 nm, by axis, ε is −0.58 + 7.5i along c, 3.7 + 0.64i perpendicular to the bc plane and 3.7 + 0.47i along b. Depending on the polarisation, the reflectance runs from 10 to 39%, a contrast of 29 points.", "Between 0.5 and 5 eV, a small sphere of it in water absorbs with its most prominent peak at 1.02 eV, where its cross-section for each volume is 36 μm² per μm³ and ε is −3.4 + 1.0i for the polarisation that absorbs most. The sphere's plasmon needs ε₁ near −3.5 and a small ε₂.", "From 0.3 eV, the lowest energy that is looked at, to 1.17 eV the crystal is hyperbolic: ε₁ is negative for one polarisation and positive for another, and in both larger in size than ε₂. The loss matters least at 0.73 eV, where ε is −12 + 2.6i along c and 3.7 + 0.24i along b. Its upper end is set by the negative ε₁, and just beyond it ε is −0.73 + 0.73i along c.", "Its free electrons move almost only along one direction. Such a metal often opens a gap by a Peierls distortion, which needs a larger cell or less symmetry than the relaxation allows. r²SCAN+rVV10 misplaces the f levels of La, so the transitions from or to them are unreliable.", "The remaining notes are on the crystal's structure and ground state.", "The ground state's bands, in r²SCAN+rVV10, touch or overlap only slightly, and that functional can close a real gap."]}, "run_times": {"this_property": ["r²SCAN+rVV10 single point with independent-particle optics (12 atoms, 160 k-points, 133 empty bands, k·p interpolation between the k-points): 38 min on 16 vCPUs (Intel Xeon)."]}}